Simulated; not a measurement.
{"material": "amorphous Ho₀.₇Ge₀.₃O₁.₆₅ on 4H-SiC", "family": "amorphous insulators on GaN and silicon carbide", "design": {"channel": "4H-SiC", "host": "Ho", "guest": "Ge", "share": 0.3, "nitrogen": 0}, "what": "one cell of amorphous Ho₀.₇Ge₀.₃O₁.₆₅", "formula": "Ho28Ge12O66", "method": "Quenched from the melt with the learned potential PET-MAD, which also gave the vibrations, and relaxed with its cell in r²SCAN (our DFT code). The gap with vibrations is from one snapshot, so its difference from the gap at rest is noisy. A gap is at Γ. It passes over one filled level for every 20 anions, and up to as many empty ones that are spread over fewer than ten atoms. The optical permittivity is from r²SCAN in VASP.", "check_against_measurements": {"summary": "Barriers for holes were compared with 18 photoemission values from three groups, mostly of simple oxides on GaN. A change of insulator within one group's values was 0.63 eV off, against 1.03 eV for predicting no change, but among the metal oxides alone it was hardly better than predicting no change. Barriers for electrons failed the same check (1.6 eV off, no better than no change), and oxynitrides, the interface's own dipole and the other properties are unchecked.", "properties": {"barrier for holes": {"bar": "missed, with an error in a change of 0.63 eV, where 0.5 was allowed and predicting no change gives 1.03", "least_change_taken_as_resolved": "0.65 eV"}}, "failed": {"barrier for electrons": "an error in a change of 1.63 eV, against a bar of 0.50 and 1.60 for predicting no change"}}, "known_limit": "Against 12 measured cases on GaN and SiC, ten of this method's conduction edges were within about 0.8 eV, as often high as low. MgO's was about 3 eV too low, and that of an oxide of Al and Ti 1.5 eV too high. So a change in the barrier for electrons between insulators was no better than predicting none. Where our DFT code holds a lanthanide's 4f shell in the core, it uses pslibrary's PAW files with an added f projector. That projector was set by agreement with VASP, so a repeat in VASP isn't wholly independent.", "caveats": ["The learned potential treated Ho as Y. DFT has Ho with its 4f shell in the core, so the edges leave out any 4f levels.", "By our own rule, a cell is partly crystallised if its cations' strongest Bragg peak is over half a perfect crystal's. Glassy ones have 0.15 to 0.4 of it, and some lie between.", "The hybrid's gaps of these glasses can miss those of real films by about 2 eV either way. Silica's is 9.9 eV against a measured 8.9 (Afanas'ev and Stesmans, 2000), and MgO's barriers on GaN are 2.3 eV for holes and 0.1 for electrons, against a measured 1.2 and 2.8 (Supardan and colleagues, 2019)."], "quench_ps": 14.1, "partly_crystallised": false, "density_g_cm3": 7.248, "optical_permittivity_zz": 3.487, "gap_ev": {"r2scan": 3.712, "hse06": 4.782, "dielectric_dependent_pbe0": 5.866, "dielectric_dependent_pbe0_with_vibrations": 5.772}, "cations": {"Ge": {"anions_around": 4.417, "median_bond_angstrom": 1.782}, "Ho": {"anions_around": 6.536, "median_bond_angstrom": 2.278}}, "largest_force_left_ev_angstrom": 0.044, "structure_from_learned_potential": {"lattice_angstrom": [[11.554, 0.0, 0.0], [0.0, 11.554, 0.0], [0.0, 0.0, 11.554]], "sites_fractional": [["Ho", 0.959, 0.0328, 0.6053], ["Ho", 0.7603, 0.392, 0.457], ["Ge", 0.5508, 0.2772, 0.2818], ["Ho", 0.4507, 0.1545, 0.8071], ["O", 0.2744, 0.0895, 0.7825], ["Ho", 0.9363, 0.2409, 0.0377], ["Ho", 0.8445, 0.6773, 0.2829], ["Ho", 0.7369, 0.6652, 0.7966], ["O", 0.7861, 0.4905, 0.8336], ["O", 0.0478, 0.8955, 0.0968], ["O", 0.4643, 0.3978, 0.3162], ["Ho", 0.2557, 0.9114, 0.7171], ["O", 0.8246, 0.0225, 0.1222], ["Ho", 0.5872, 0.7272, 0.1281], ["O", 0.873, 0.4291, 0.0869], ["O", 0.7859, 0.9622, 0.5803], ["O", 0.9486, 0.1987, 0.2247], ["O", 0.2669, 0.2219, 0.4052], ["O", 0.5236, 0.3404, 0.8032], ["Ho", 0.4024, 0.0116, 0.1238], ["O", 0.0557, 0.2032, 0.6364], ["Ge", 0.7297, 0.4372, 0.1399], ["O", 0.7056, 0.8175, 0.3506], ["O", 0.612, 0.9462, 0.1992], ["O", 0.4425, 0.6146, 0.0714], ["Ho", 0.556, 0.8868, 0.8883], ["Ho", 0.9579, 0.5186, 0.9119], ["Ho", 0.0085, 0.7752, 0.7578], ["O", 0.19, 0.0692, 0.1774], ["Ge", 0.1646, 0.651, 0.299], ["Ge", 0.5521, 0.8961, 0.3351], ["O", 0.4592, 0.2041, 0.6168], ["O", 0.7705, 0.2276, 0.9564], ["O", 0.8983, 0.7066, 0.9052], ["O", 0.9721, 0.3261, 0.8617], ["O", 0.8592, 0.7106, 0.6326], ["Ge", 0.1382, 0.005, 0.044], ["O", 0.9033, 0.9387, 0.7941], ["O", 0.2144, 0.4169, 0.2682], ["Ho", 0.6664, 0.1089, 0.5469], ["Ge", 0.2202, 0.3962, 0.9763], ["O", 0.0066, 0.0633, 0.4133], ["O", 0.7765, 0.7983, 0.1322], ["O", 0.4221, 0.826, 0.7745], ["Ge", 0.7799, 0.9247, 0.2399], ["Ge", 0.8897, 0.1447, 0.3541], ["O", 0.1587, 0.5303, 0.9363], ["Ho", 0.6661, 0.1142, 0.0555], ["O", 0.5782, 0.6635, 0.6533], ["O", 0.6011, 0.053, 0.7364], ["Ho", 0.2933, 0.735, 0.9892], ["O", 0.387, 0.5973, 0.8227], ["O", 0.0163, 0.3126, 0.4029], ["O", 0.1816, 0.798, 0.3479], ["O", 0.5585, 0.1956, 0.4083], ["Ho", 0.1394, 0.2526, 0.2625], ["Ho", 0.7046, 0.7978, 0.5513], ["O", 0.6135, 0.6918, 0.9335], ["O", 0.1445, 0.4322, 0.57], ["O", 0.32, 0.6858, 0.6141], ["O", 0.4099, 0.9706, 0.3136], ["O", 0.0256, 0.6183, 0.35], ["O", 0.1305, 0.3003, 0.0526], ["Ho", 0.9649, 0.5805, 0.5462], ["O", 0.9047, 0.4024, 0.5945], ["Ho", 0.3436, 0.784, 0.4439], ["Ge", 0.0326, 0.3256, 0.5503], ["O", 0.3152, 0.9415, 0.5423], ["O", 0.7004, 0.3398, 0.2669], ["O", 0.2128, 0.6519, 0.1553], ["O", 0.2434, 0.3477, 0.8293], ["O", 0.5633, 0.9433, 0.4819], ["Ho", 0.2227, 0.5293, 0.7333], ["O", 0.7225, 0.9802, 0.9226], ["Ge", 0.508, 0.3477, 0.6497], ["Ge", 0.4396, 0.6884, 0.709], ["O", 0.4537, 0.8429, 0.0484], ["Ho", 0.0766, 0.937, 0.2889], ["O", 0.6551, 0.3454, 0.6066], ["Ho", 0.2986, 0.4051, 0.444], ["O", 0.4889, 0.7557, 0.3164], ["O", 0.5002, 0.0647, 0.966], ["O", 0.2652, 0.9416, 0.9976], ["Ho", 0.3599, 0.5105, 0.198], ["O", 0.0502, 0.091, 0.9557], ["O", 0.7689, 0.0499, 0.3379], ["Ho", 0.5104, 0.4961, 0.9377], ["O", 0.3585, 0.404, 0.0339], ["O", 0.0836, 0.9011, 0.6382], ["O", 0.4027, 0.4442, 0.605], ["O", 0.7068, 0.5769, 0.1931], ["Ho", 0.1245, 0.2037, 0.8128], ["O", 0.2871, 0.5984, 0.3785], ["O", 0.8108, 0.1324, 0.7114], ["Ge", 0.7537, 0.9914, 0.7636], ["O", 0.9138, 0.8574, 0.2981], ["O", 0.616, 0.3987, 0.054], ["Ho", 0.7904, 0.3093, 0.7857], ["O", 0.8053, 0.5728, 0.4379], ["O", 0.182, 0.7723, 0.8375], ["O", 0.0434, 0.5858, 0.7263], ["Ho", 0.3876, 0.0933, 0.4643], ["O", 0.8213, 0.2117, 0.4731], ["O", 0.516, 0.1848, 0.1692], ["Ho", 0.8794, 0.8881, 0.9927], ["O", 0.6882, 0.8462, 0.746]]}, "structure_after_r2scan": {"lattice_angstrom": [[11.305, 0.455, 0.334], [0.455, 11.599, 0.215], [0.334, 0.215, 11.468]], "sites_fractional": [["Ho", 0.9605, 0.0324, 0.6041], ["Ho", 0.7768, 0.3946, 0.4519], ["Ge", 0.5566, 0.2731, 0.2872], ["Ho", 0.4297, 0.1663, 0.8082], ["O", 0.2782, 0.0868, 0.7439], ["Ho", 0.9344, 0.2329, 0.0366], ["Ho", 0.8448, 0.6813, 0.2897], ["Ho", 0.7373, 0.6752, 0.8058], ["O", 0.7299, 0.4905, 0.8521], ["O", 0.0471, 0.8951, 0.0703], ["O", 0.4665, 0.3979, 0.3244], ["Ho", 0.2567, 0.8996, 0.7225], ["O", 0.8221, 0.025, 0.1136], ["Ho", 0.5836, 0.7339, 0.1342], ["O", 0.8697, 0.4198, 0.0829], ["O", 0.7877, 0.9691, 0.5863], ["O", 0.958, 0.1899, 0.2263], ["O", 0.2537, 0.229, 0.4075], ["O", 0.5322, 0.335, 0.8002], ["Ho", 0.4032, 0.0236, 0.142], ["O", 0.0553, 0.1947, 0.6195], ["Ge", 0.7276, 0.4387, 0.154], ["O", 0.7101, 0.8259, 0.3611], ["O", 0.6075, 0.9549, 0.2058], ["O", 0.4615, 0.6159, 0.0598], ["Ho", 0.543, 0.9032, 0.8924], ["Ho", 0.964, 0.5086, 0.9103], ["Ho", 0.0088, 0.7648, 0.7523], ["O", 0.2043, 0.0434, 0.1414], ["Ge", 0.1727, 0.6463, 0.2946], ["Ge", 0.5495, 0.9075, 0.3502], ["O", 0.4483, 0.2218, 0.6164], ["O", 0.765, 0.2379, 0.9593], ["O", 0.8988, 0.6954, 0.9061], ["O", 0.9682, 0.3272, 0.8556], ["O", 0.8653, 0.7145, 0.6363], ["Ge", 0.1458, 0.9932, 0.0113], ["O", 0.8998, 0.9286, 0.7954], ["O", 0.2153, 0.4321, 0.2716], ["Ho", 0.6585, 0.1195, 0.5505], ["Ge", 0.2296, 0.3743, 0.98], ["O", 0.0085, 0.0469, 0.4089], ["O", 0.7728, 0.7979, 0.1392], ["O", 0.4238, 0.8099, 0.7954], ["Ge", 0.7769, 0.9278, 0.2376], ["Ge", 0.8854, 0.1317, 0.3521], ["O", 0.1567, 0.5031, 0.926], ["Ho", 0.6587, 0.1187, 0.0471], ["O", 0.5979, 0.6674, 0.6568], ["O", 0.591, 0.0627, 0.7369], ["Ho", 0.3133, 0.7303, 0.9785], ["O", 0.4081, 0.5852, 0.8259], ["O", 0.9903, 0.3451, 0.4005], ["O", 0.1829, 0.7974, 0.3304], ["O", 0.546, 0.184, 0.4103], ["Ho", 0.1304, 0.2778, 0.2699], ["Ho", 0.7069, 0.8089, 0.5584], ["O", 0.6352, 0.74, 0.9507], ["O", 0.1358, 0.425, 0.5656], ["O", 0.3347, 0.6932, 0.6184], ["O", 0.4023, 0.9862, 0.3296], ["O", 0.0295, 0.6229, 0.3535], ["O", 0.1282, 0.3014, 0.0704], ["Ho", 0.9649, 0.574, 0.5475], ["O", 0.8943, 0.3998, 0.6099], ["Ho", 0.3335, 0.783, 0.4418], ["Ge", 0.0278, 0.3262, 0.5462], ["O", 0.3192, 0.9315, 0.547], ["O", 0.7087, 0.3315, 0.2781], ["O", 0.2269, 0.6471, 0.1473], ["O", 0.2674, 0.3034, 0.8463], ["O", 0.564, 0.9573, 0.4938], ["Ho", 0.2323, 0.5525, 0.7418], ["O", 0.7121, 0.9839, 0.9226], ["Ge", 0.5038, 0.3554, 0.6488], ["Ge", 0.4527, 0.6849, 0.7121], ["O", 0.4375, 0.8548, 0.0649], ["Ho", 0.0763, 0.9367, 0.2633], ["O", 0.6507, 0.3442, 0.5899], ["Ho", 0.3018, 0.4063, 0.4456], ["O", 0.495, 0.7689, 0.3309], ["O", 0.4832, 0.0798, 0.9717], ["O", 0.2556, 0.9207, 0.9278], ["Ho", 0.3774, 0.4987, 0.1836], ["O", 0.0619, 0.1039, 0.9382], ["O", 0.7633, 0.0515, 0.3355], ["Ho", 0.5394, 0.4768, 0.9302], ["O", 0.3664, 0.3993, 0.0295], ["O", 0.089, 0.8952, 0.6424], ["O", 0.39, 0.4567, 0.613], ["O", 0.7133, 0.5778, 0.2077], ["Ho", 0.1277, 0.2061, 0.7903], ["O", 0.2924, 0.597, 0.383], ["O", 0.8069, 0.1355, 0.7192], ["Ge", 0.7483, 0.9935, 0.7613], ["O", 0.9183, 0.8566, 0.2834], ["O", 0.5971, 0.4092, 0.095], ["Ho", 0.787, 0.3139, 0.7817], ["O", 0.8077, 0.5764, 0.4467], ["O", 0.19, 0.7264, 0.8203], ["O", 0.0393, 0.5733, 0.7284], ["Ho", 0.3745, 0.0952, 0.4878], ["O", 0.8248, 0.2035, 0.4761], ["O", 0.5165, 0.1922, 0.1736], ["Ho", 0.8692, 0.8773, 0.99], ["O", 0.6799, 0.8543, 0.7465]]}, "run_times": ["r²SCAN and HSE06 on the channel's crystal in our DFT code (8 atoms): 8 s on 16 vCPUs (Intel Xeon).", "melt, quench and vibrations of the glass with PET-MAD, 6 runs (106 atoms): 1,699 to 2,194 s each on 4 vCPUs (AMD EPYC).", "r²SCAN relaxation of the glass in our DFT code, 6 runs (106 atoms): 118 to 407 s each on 16 vCPUs (AMD EPYC, Intel Xeon).", "levels of the glass in our DFT code, once with HSE06 and twice with dielectric-dependent PBE0, 6 runs (106 atoms): 286 to 583 s each on 16 vCPUs (AMD EPYC, Intel Xeon).", "melt and quench of the insulator on the channel with PET-MAD, 10 runs (278 atoms): 779 to 1,866 s each on 16 vCPUs (AMD EPYC, Intel Xeon).", "r²SCAN relaxation of the stack in our DFT code, 10 runs (374 atoms): 224 to 546 s each on 16 vCPUs (AMD EPYC, Intel Xeon)."]}